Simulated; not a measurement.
{"formula": "GeO2", "space_group": "Ama2", "property": "second-order optical susceptibility", "method": {"name": "r²SCAN perturbation theory to third order, for the electrons at low frequency with the ions held", "program": "The DFT code, with our own scripts for the figures over directions", "known_error": "In our tests on 17 crystals with gaps over 1.5 eV in r²SCAN, a main entry was typically 15% from the one measured with infrared light and at worst 3 times it, in NaNO₂, and small entries were far rougher."}, "notes": ["The response has local fields but no excitons, and keeps r²SCAN's own gap, which is about 4.5 eV on its k-mesh, though a mesh can miss the band edges.", "d is half of χ⁽²⁾, in Voigt's notation with x, y and z along a, b and c. Symmetry, and Kleinman's at low frequency, gives the entries that aren't listed, and all change sign in the inverted crystal.", "A powder's d is Kurtz and Perry's root mean square over orientations, which ignores phase matching. The largest d is a size, without its sign.", "Miller's ratio is the powder's d over the cube of the mean linear susceptibility.", "The remaining notes are on the crystal's structure and ground state.", "The gap in r²SCAN is typically 20 to 30% too narrow, by our tests."], "structure": {"cell": {"a": 8.597, "b": 8.957, "c": 5.077}, "sites": [["Ge", "8c", 0.0637, 0.1642, 0], ["O", "4a", 0, 0, 0.1516], ["O", "4b", 0.25, 0.1524, 0.8664], ["O", "8c", 0.0639, 0.3032, 0.2396]], "relaxed_in": "r²SCAN", "starting_structure": "a calculated one from the Alexandria database"}, "values": {"powder_d_pm_per_V": 1.57, "largest_d_with_pump_and_harmonic_polarised_alike_pm_per_V": 2.23, "light_polarised_for_that_d": "at θ = 55° from z and φ = 0° from x", "d_pm_per_V": {"d31": -1.96, "d32": 1.76, "d33": 0.17}, "refractive_indices_for_light_polarised": {"along a": 1.615, "along b": 1.612, "along c": 1.606}, "miller_ratio_pm_per_V": 0.387}, "measured": ["Measured on GeO2 (quartz type, P3121): refractive index 1.697 (single crystal, at 589 nm, in the basal plane).", "Measured on GeO2 (quartz type, P3121): refractive index 1.724 (single crystal, at 589 nm, along c).", "Measured on GeO2 (α-quartz type, P3121): refractive index 1.735 (along c).", "Measured on GeO2 (α-quartz type, P3121): refractive index 1.695 (in the basal plane).", "Measured on GeO2 (P3121): refractive index 1.735 (at 589 nm, along c, polarizing microscope)."], "ground_state": {"method": "r²SCAN", "program": "dft", "energy_above_hull_meV_per_atom": 80, "magnetic_order": "none"}, "notes_on_the_results": {"notes": ["The remaining notes are on the crystal's structure and ground state.", "The crystal lies 80 meV per atom above another structure of this formula, one from the Materials Project in space group P4_2/mnm."]}, "run_times": {"this_property": ["r²SCAN DFPT Raman tensors and χ⁽²⁾ with their ground state (12 atoms, 18 k-points, 75-point k-mesh for the density and further k-points of its own for the field's response): 45 s on 16 vCPUs (Intel Xeon)."]}}